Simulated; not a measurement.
{"series": "Ions by the loss of Br from AlMe₃₋ₙBrₙ, in the gas", "what_changes": "the number of Me ligands that Br replaces, n", "about": "These values are gathered from the members' own records, and the series may have further members that aren't given here. A pair of members is compared in the methods that have both. The methods disagree on it if two put it in opposite orders, each by more than any stated margin, and it's otherwise too close to tell if one is within that margin. Signs are counted likewise. A percentage is null where the mean size is within the margin. Agreement between methods doesn't show that they're right.", "quantities": [{"quantity": "the threshold at 0 K of dissociative attachment, with the electron on what is lost, in eV", "methods_and_checks": ["A threshold is the least energy that an electron has to bring for the parts at rest, with no barrier or resonance calculated, and a negative one means that the step gives out energy. Single points in PySCF, in a triple-zeta basis with diffuse functions (quadruple zeta for CCSD(T)), on ωB97X-D3(BJ) structures, with a shared spin–orbit shift and, unless the value is vertical, zero-point energy. A member may never have been made. Each ion has the lowest form that any start reached. Other isomers weren't searched for, and may lie lower. Thresholds of attachment aren't checked against measurements."], "members": [{"member": "e⁻ + AlMe2Br → AlMe2 + Br⁻", "ωB97M-V": 1.36, "PBE0-D3(BJ)": 1.22, "r²SCAN-D4": 1.2, "B2GP-PLYP-D3(BJ)": 1.31, "CCSD(T)": 1.31}, {"member": "e⁻ + AlMeBr2 → AlMeBr + Br⁻", "ωB97M-V": 1.14, "PBE0-D3(BJ)": 1.01, "r²SCAN-D4": 0.99, "B2GP-PLYP-D3(BJ)": 1.1, "CCSD(T)": 1.11}, {"member": "e⁻ + AlBr3 → AlBr2 + Br⁻", "ωB97M-V": 0.93, "PBE0-D3(BJ)": 0.82, "r²SCAN-D4": 0.8, "B2GP-PLYP-D3(BJ)": 0.91, "CCSD(T)": 0.93}], "agreement": {"margin": 0.05, "all methods": {"on_each_member's_sign": {"agree": 3, "disagree": 0}, "on_each_pair's_order": {"agree": 3, "disagree": 0}}, "PBE0-D3(BJ) against ωB97M-V": {"on_each_member's_sign": {"agree": 3, "disagree": 0}, "on_each_pair's_order": {"agree": 3, "disagree": 0}, "mean_difference": -0.127, "mean_absolute_difference_as_percent_of_the_mean_size": 11.1, "mean_absolute_difference_in_changes_between_members_as_percent_of_their_mean_size": 7.0}, "r²SCAN-D4 against ωB97M-V": {"on_each_member's_sign": {"agree": 3, "disagree": 0}, "on_each_pair's_order": {"agree": 3, "disagree": 0}, "mean_difference": -0.147, "mean_absolute_difference_as_percent_of_the_mean_size": 12.8, "mean_absolute_difference_in_changes_between_members_as_percent_of_their_mean_size": 7.0}, "B2GP-PLYP-D3(BJ) against ωB97M-V": {"on_each_member's_sign": {"agree": 3, "disagree": 0}, "on_each_pair's_order": {"agree": 3, "disagree": 0}, "mean_difference": -0.0367, "mean_absolute_difference_as_percent_of_the_mean_size": 3.2, "mean_absolute_difference_in_changes_between_members_as_percent_of_their_mean_size": 7.0}, "CCSD(T) against ωB97M-V": {"on_each_member's_sign": {"agree": 3, "disagree": 0}, "on_each_pair's_order": {"agree": 3, "disagree": 0}, "mean_difference": -0.0267, "mean_absolute_difference_as_percent_of_the_mean_size": 2.3, "mean_absolute_difference_in_changes_between_members_as_percent_of_their_mean_size": 11.6}}}, {"quantity": "the threshold at 0 K of dissociative ionisation, in eV", "methods_and_checks": ["A threshold is the least energy that an electron has to bring for the parts at rest, with no barrier or resonance calculated, and a negative one means that the step gives out energy. Single points in PySCF, in a triple-zeta basis with diffuse functions (quadruple zeta for CCSD(T)), on ωB97X-D3(BJ) structures, with a shared spin–orbit shift and, unless the value is vertical, zero-point energy. A member may never have been made. Each ion has the lowest form that any start reached. Other isomers weren't searched for, and may lie lower. The check that follows covers only the members that are marked as within it. On 16 measured thresholds of dissociative ionisation (of halomethanes, three hydrides and three carbonyls), ωB97M-V is off by a mean of 0.25 eV (2.1%), which passes the limit of 3% that was set beforehand, as do its trends."], "members": [{"member": "e⁻ + AlMe2Br → AlMe2⁺ + Br + 2 e⁻", "ωB97M-V": 10.59, "PBE0-D3(BJ)": 10.68, "r²SCAN-D4": 10.79, "B2GP-PLYP-D3(BJ)": 10.64, "CCSD(T)": 10.74}, {"member": "e⁻ + AlMeBr2 → AlMeBr⁺ + Br + 2 e⁻", "ωB97M-V": 11.1, "PBE0-D3(BJ)": 11.19, "r²SCAN-D4": 11.28, "B2GP-PLYP-D3(BJ)": 11.14, "CCSD(T)": 11.23}, {"member": "e⁻ + AlBr3 → AlBr2⁺ + Br + 2 e⁻", "ωB97M-V": 11.65, "PBE0-D3(BJ)": 11.74, "r²SCAN-D4": 11.81, "B2GP-PLYP-D3(BJ)": 11.67, "CCSD(T)": 11.74}], "agreement": {"margin": 0.05, "all methods": {"on_each_member's_sign": {"agree": 3, "disagree": 0}, "on_each_pair's_order": {"agree": 3, "disagree": 0}}, "PBE0-D3(BJ) against ωB97M-V": {"on_each_member's_sign": {"agree": 3, "disagree": 0}, "on_each_pair's_order": {"agree": 3, "disagree": 0}, "mean_difference": 0.09, "mean_absolute_difference_as_percent_of_the_mean_size": 0.8, "mean_absolute_difference_in_changes_between_members_as_percent_of_their_mean_size": 0.0}, "r²SCAN-D4 against ωB97M-V": {"on_each_member's_sign": {"agree": 3, "disagree": 0}, "on_each_pair's_order": {"agree": 3, "disagree": 0}, "mean_difference": 0.18, "mean_absolute_difference_as_percent_of_the_mean_size": 1.6, "mean_absolute_difference_in_changes_between_members_as_percent_of_their_mean_size": 3.8}, "B2GP-PLYP-D3(BJ) against ωB97M-V": {"on_each_member's_sign": {"agree": 3, "disagree": 0}, "on_each_pair's_order": {"agree": 3, "disagree": 0}, "mean_difference": 0.0367, "mean_absolute_difference_as_percent_of_the_mean_size": 0.3, "mean_absolute_difference_in_changes_between_members_as_percent_of_their_mean_size": 2.8}, "CCSD(T) against ωB97M-V": {"on_each_member's_sign": {"agree": 3, "disagree": 0}, "on_each_pair's_order": {"agree": 3, "disagree": 0}, "mean_difference": 0.123, "mean_absolute_difference_as_percent_of_the_mean_size": 1.1, "mean_absolute_difference_in_changes_between_members_as_percent_of_their_mean_size": 5.7}}}, {"quantity": "the threshold at 0 K of dissociative attachment, with the electron on what remains, in eV", "methods_and_checks": ["A threshold is the least energy that an electron has to bring for the parts at rest, with no barrier or resonance calculated, and a negative one means that the step gives out energy. Single points in PySCF, in a triple-zeta basis with diffuse functions (quadruple zeta for CCSD(T)), on ωB97X-D3(BJ) structures, with a shared spin–orbit shift and, unless the value is vertical, zero-point energy. A member may never have been made. Each ion has the lowest form that any start reached. Other isomers weren't searched for, and may lie lower. Thresholds of attachment aren't checked against measurements."], "members": [{"member": "e⁻ + AlMe2Br → AlMe2⁻ + Br", "ωB97M-V": 3.67, "PBE0-D3(BJ)": 3.71, "r²SCAN-D4": 3.81, "B2GP-PLYP-D3(BJ)": 3.74, "CCSD(T)": 3.58}, {"member": "e⁻ + AlMeBr2 → AlMeBr⁻ + Br", "ωB97M-V": 2.66, "PBE0-D3(BJ)": 2.75, "r²SCAN-D4": 2.9, "B2GP-PLYP-D3(BJ)": 2.78, "CCSD(T)": 2.67}, {"member": "e⁻ + AlBr3 → AlBr2⁻ + Br", "ωB97M-V": 1.59, "PBE0-D3(BJ)": 1.71, "r²SCAN-D4": 1.89, "B2GP-PLYP-D3(BJ)": 1.74, "CCSD(T)": 1.69}], "agreement": {"margin": 0.05, "all methods": {"on_each_member's_sign": {"agree": 3, "disagree": 0}, "on_each_pair's_order": {"agree": 3, "disagree": 0}}, "PBE0-D3(BJ) against ωB97M-V": {"on_each_member's_sign": {"agree": 3, "disagree": 0}, "on_each_pair's_order": {"agree": 3, "disagree": 0}, "mean_difference": 0.0833, "mean_absolute_difference_as_percent_of_the_mean_size": 3.2, "mean_absolute_difference_in_changes_between_members_as_percent_of_their_mean_size": 3.8}, "r²SCAN-D4 against ωB97M-V": {"on_each_member's_sign": {"agree": 3, "disagree": 0}, "on_each_pair's_order": {"agree": 3, "disagree": 0}, "mean_difference": 0.227, "mean_absolute_difference_as_percent_of_the_mean_size": 8.6, "mean_absolute_difference_in_changes_between_members_as_percent_of_their_mean_size": 7.7}, "B2GP-PLYP-D3(BJ) against ωB97M-V": {"on_each_member's_sign": {"agree": 3, "disagree": 0}, "on_each_pair's_order": {"agree": 3, "disagree": 0}, "mean_difference": 0.113, "mean_absolute_difference_as_percent_of_the_mean_size": 4.3, "mean_absolute_difference_in_changes_between_members_as_percent_of_their_mean_size": 3.8}, "CCSD(T) against ωB97M-V": {"on_each_member's_sign": {"agree": 3, "disagree": 0}, "on_each_pair's_order": {"agree": 3, "disagree": 0}, "mean_difference": 0.00667, "mean_absolute_difference_as_percent_of_the_mean_size": 2.5, "mean_absolute_difference_in_changes_between_members_as_percent_of_their_mean_size": 9.1}}}]}